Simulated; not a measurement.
{"formula": "ZnTe", "space_group": "R-3m", "property": "refractive index and optical absorption", "method": {"name": "r²SCAN+rVV10 by independent particles, moved to HSE06's gap, without excitons, local fields, phonons or spin–orbit coupling", "program": "dft", "known_error": "In our tests on 54 crystals with direct gaps over 1.2 eV, it missed the refractive index measured below the gap by 3% on average, while Abbe numbers were about a quarter too high, and absorption near the edge was often only half the measured."}, "notes": ["Local fields would lower the index and the absorption most for light polarised perpendicular to its layers. In our tests on four layered semiconductors, that index less the one within the layers was 0.2 to 0.6 too high, so a large birefringence may be half the real one, and a small one many times too small or of the wrong sign. If p, d or f levels of Te form a band edge, spin–orbit coupling mixes them, which can brighten a weak or forbidden transition, though not one that parity forbids, and can shrink the spread between polarisations.", "The onsets share the error of HSE06's gap. In our tests on 150 semiconductors to which it gave 1 to 4 eV, HSE06 missed the measured gap by 0.3 eV on average, and was up to about 1 eV too narrow in ionic ones.", "The remaining notes are on the crystal's structure and ground state.", "The gap in r²SCAN+rVV10 is typically 20 to 30% too narrow, by our tests.", "With spin–orbit coupling a gap in r²SCAN+rVV10 is usually too narrow, so it needn't be nearer the real one than the gap without."], "caution": "Some of these results are doubtful; see the notes after them.", "structure": {"cell": {"a": 4.277, "c": 21.148}, "sites": [["Zn", "6c", 0, 0, 0.1233], ["Te", "6c", 0, 0, 0.2548]], "relaxed_in": "r²SCAN+rVV10", "starting_structure": "a calculated one from the Alexandria database"}, "values": {"refractive_index_at_long_wavelengths": 2.79, "electronic_permittivity": 7.76, "refractive_index_at_589_nm": 3.07, "refractive_index_at_589_nm_by_polarisation": {"across c": 3.13, "along c": 2.95}, "birefringence_at_long_wavelengths": 0.093, "birefringence_at_589_nm": 0.181, "abbe_number": null, "onset_of_direct_absorption_at_1_per_μm_eV": 2.61, "onset_above_band_gap_eV": 0.86, "onset_of_direct_absorption_at_10_per_μm_eV": 2.89, "direct_absorption_at_589_nm_per_μm": 0.18, "efficiency_of_an_ideal_solar_cell_0.5_μm_thick_by_direct_absorption_percent": 9.4}, "measured": ["Measured on ZnTe (F-43m): electronic permittivity 7.28 (300 K).", "Measured on ZnTe (sphalerite, F-43m): electronic permittivity 7.28.", "Measured on ZnTe (F-43m): electronic permittivity 7.28.", "Measured on ZnTe (zincblende, F-43m): refractive index 2.8 (at 1030 nm).", "Measured on ZnTe (zincblende, F-43m): refractive index 3.06 (single crystal, at 589 nm, 298 K).", "Measured on ZnTe (cubic, F-43m): refractive index 2.99 (at 633 nm).", "Measured on ZnTe (cubic (-43m), F-43m): refractive index 2.91 (at 700 nm)."], "ground_state": {"method": "r²SCAN+rVV10", "program": "dft", "energy_above_hull_meV_per_atom": 105, "magnetic_order": "none"}, "notes_on_the_results": {"notes": ["Every transition is moved up by 0.50 eV, which makes the least direct gap 1.75 eV, as in HSE06. That is also its band gap.", "The transition across r²SCAN+rVV10's least direct gap, at Γ, is forbidden or nearly so: its Kane energy 2|p|²/m is under 0.01 eV. The first transition at that point whose mean Kane energy is 1 eV or more lies 0.97 eV higher.", "Direct absorption that is under 1 per μm, but can still matter in a thick piece, begins at the least direct gap of 1.75 eV.", "Some polarisation reaches 1 per μm at 2.61 eV, and at 2.85 eV all of them do, a spread of 0.25 eV. By axis, it is first reached at 2.61 eV across c and 2.85 eV along c.", "Up to 9 eV, the mean ε₂, smoothed by 0.1 eV, has peaks of 20 at 5.0 eV and 12 at 6.4 eV.", "Light of 589 nm lies above the direct gap, so the index there is the real part of a complex one, which we haven't tested and which can change fast with the wavelength. The mean index rises by 0.3377 from 656 to 486 nm, for an Abbe number of 6.1, which doesn't count, since the crystal absorbs at or near those wavelengths.", "Sunlight (AM1.5G) offers 21.1 mA/cm² above the band gap of 1.75 eV, of which a film 500 nm thick on a mirror, with no reflection at its front, absorbs 7.2. With only the radiative loss of a perfect absorber with that gap, a film's efficiency would be 9.4%.", "Spin–orbit coupling, which is left out, narrows the least direct gap by 0.29 eV, and may move the onsets by as much. The absorption at 589 nm could then be much stronger.", "The remaining notes are on the crystal's structure and ground state.", "The crystal lies 105 meV per atom above another structure of this formula, a measured one (COD 1540181) in space group F-43m."]}, "run_times": {"this_property": ["HSE06 single point with band energies (4 atoms, 196 k-points, bands at 2 k-points): 19 s on 16 vCPUs (Intel Xeon).", "r²SCAN+rVV10 single point with independent-particle optics (4 atoms, 196 k-points, 49 bands, k·p interpolation between the k-points): 22 s on 4 vCPUs (AMD EPYC).", "r²SCAN+rVV10 single point with independent-particle optics (4 atoms, 196 k-points, 1 k-point for the optics, 7 empty bands): 9 s on 4 vCPUs (AMD EPYC).", "Together these used 7.1 vCPU-minutes."]}}